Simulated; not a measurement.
{"formula": "KUWO6", "space_group": "Imma", "property": "effective masses", "method": {"name": "r²SCAN+U without spin–orbit coupling or phonons, as the bare bands' conductivity masses, averaged over each edge's carriers at 300 K", "program": "The DFT code and BoltzTraP2 26.3.1"}, "notes": ["A carrier's mass is the harmonic mean over directions.", "The distance to the next band is the least at one k-point, among the states within 0.1 eV of the edge.", "The moments are held in their order, which a real crystal may have lost at 300 K. Another order, even of nearly the same energy, can halve or double a heavy mass.", "Values are capped at 50 mₑ. A heavier mass is only rough, and the interpolation's noise can make it far too light.", "These masses can depend strongly on the U, and with the same U two codes differed by a quarter in one of our tests. Real carriers in such a crystal may hop as small polarons, which are left out.", "In reality an actinide's 5f bands are much changed by spin–orbit coupling and by correlation, which are left out, so the figures for any edge that is made of them are only a rough guide.", "The remaining notes are on the crystal's structure and ground state.", "The ground state's moments on uranium are the spins alone, without the orbital moments that spin–orbit coupling brings. The real moments on uranium, and their order, may be quite different, or they may vanish.", "In our tests on UO₂, CeO₂ and CeF₃, the gap in r²SCAN+U was about 1 to 3 eV too narrow (against the measured gaps in Chen and Kaltsoyannis, J. Phys. Chem. C 126, 11426, 2022; Lukens et al., Chemical Science, 2023; and Itoh et al., Journal of Luminescence, 2009).", "With spin–orbit coupling a gap in r²SCAN+U is usually too narrow, so it needn't be nearer the real one than the gap without.", "r²SCAN+U can choose the wrong magnetic order, or give one to a crystal that really has none."], "caution": "Some of these results are doubtful; see the notes after them.", "values": {"electron_mass_mₑ": 1.0, "electron_masses_by_direction_mₑ": {"along a": 0.65, "along c": 1.1, "along b": 2.2}, "electron_density_of_states_mass_mₑ": 2.2, "effective_density_of_conduction_states_at_300_K_per_cm3": 8.4e+19, "distance_to_the_next_conduction_band_of_its_spin_eV": 0.0, "hole_mass_mₑ": "over 50", "hole_masses_by_direction_mₑ": {"along c": "over 50", "along b": "over 50", "along a": "over 50"}, "hole_density_of_states_mass_mₑ": 37, "effective_density_of_valence_states_at_300_K_per_cm3": 5.8e+21, "distance_to_the_next_valence_band_of_its_spin_eV": 0.0}, "structure": {"cell": {"a": 7.398, "b": 7.738, "c": 10.869}, "sites": [["K", "4e", 0, 0.25, 0.6509], ["U", "4a", 0, 0, 0], ["W", "4c", 0.25, 0.25, 0.25], ["O", "4e", 0, 0.25, 0.2947], ["O", "4e", 0, 0.25, 0.9191], ["O", "16j", 0.205, 0.074, 0.131]], "relaxed_in": "r²SCAN+U (U = 1 eV on uranium and 3 eV on W)", "starting_structure": "a calculated one from the Alexandria database"}, "ground_state": {"method": "r²SCAN+U", "program": "dft", "energy_above_hull_meV_per_atom": 60, "magnetic_order": "antiferromagnetic"}, "notes_on_the_results": {"notes": ["Holes: 7200 mₑ along c, 7600 along b and 15000 along a, with a harmonic mean of 8900. Their density-of-states mass, with all bands and valleys, is 37.5 mₑ. Two bands of one spin meet at the edge, to within 5 meV.", "The magnetic cell is twice as large as the crystal's primitive cell. That folds the bands, so the next band can be the same one, brought from another wavevector.", "The remaining notes are on the crystal's structure and ground state.", "The ground state's band edges weren't searched for again with spin–orbit coupling, so its gap with that may be too wide."], "on_the_method": {"known_error": "We have no test on magnets or on bands as narrow as its holes', whose masses depend strongly on the functional and the U, and whose real carriers often hop as small polarons."}}, "run_times": {"this_property": ["r²SCAN+U single point with band energies, 7 runs (36 atoms, 64 k-points, spin-polarised): from 62 s (bands at 1 k-point) to 14 min (bands at 116 k-points) on 16 vCPUs (Intel Xeon), summing to 52 min.", "BoltzTraP2, band interpolation and Boltzmann transport (36 atoms, 12 bands, 440 irreducible k-points): 12 s on 4 vCPUs (AMD EPYC).", "Together these used 14 vCPU-hours."]}}